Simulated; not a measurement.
{"material": "amorphous Ta₀.₆P₀.₄O₂.₅ on GaN", "family": "amorphous insulators on GaN and silicon carbide", "design": {"channel": "GaN", "host": "Ta", "guest": "P", "share": 0.4, "nitrogen": 0}, "what": "one cell of amorphous Ta₀.₆P₀.₄O₂.₅", "formula": "Ta18O75P12", "method": "Quenched from the melt with the learned potential PET-MAD, which also gave the vibrations, and relaxed with its cell in r²SCAN (our DFT code). The gap with vibrations is from one snapshot, so its difference from the gap at rest is noisy. A gap is at Γ. It passes over one filled level for every 20 anions, and up to as many empty ones that are spread over fewer than ten atoms. The optical permittivity is from r²SCAN in VASP.", "check_against_measurements": {"summary": "Barriers for holes were compared with 18 photoemission values from three groups, mostly of simple oxides on GaN. A change of insulator within one group's values was 0.63 eV off, against 1.03 eV for predicting no change, but among the metal oxides alone it was hardly better than predicting no change. Barriers for electrons failed the same check (1.6 eV off, no better than no change), and oxynitrides, the interface's own dipole and the other properties are unchecked.", "properties": {"barrier for holes": {"bar": "missed, with an error in a change of 0.63 eV, where 0.5 was allowed and predicting no change gives 1.03", "least_change_taken_as_resolved": "0.65 eV"}}, "failed": {"barrier for electrons": "an error in a change of 1.63 eV, against a bar of 0.50 and 1.60 for predicting no change"}}, "known_limit": "Against 12 measured cases on GaN and SiC, ten of this method's conduction edges were within about 0.8 eV, as often high as low. MgO's was about 3 eV too low, and that of an oxide of Al and Ti 1.5 eV too high. So a change in the barrier for electrons between insulators was no better than predicting none.", "caveats": ["By our own rule, a cell is partly crystallised if its cations' strongest Bragg peak is over half a perfect crystal's. Glassy ones have 0.15 to 0.4 of it, and some lie between.", "The hybrid's gaps of these glasses can miss those of real films by about 2 eV either way. Silica's is 9.9 eV against a measured 8.9 (Afanas'ev and Stesmans, 2000), and MgO's barriers on GaN are 2.3 eV for holes and 0.1 for electrons, against a measured 1.2 and 2.8 (Supardan and colleagues, 2019)."], "quench_ps": 13.8, "partly_crystallised": false, "density_g_cm3": 4.875, "optical_permittivity_zz": 3.098, "gap_ev": {"r2scan": 4.055, "hse06": 5.082, "dielectric_dependent_pbe0": 6.541, "dielectric_dependent_pbe0_with_vibrations": 6.205}, "cations": {"P": {"anions_around": 4.0, "median_bond_angstrom": 1.532}, "Ta": {"anions_around": 5.944, "median_bond_angstrom": 1.991}}, "largest_force_left_ev_angstrom": 0.087, "structure_from_learned_potential": {"lattice_angstrom": [[11.95, 0.0, 0.0], [0.0, 11.95, 0.0], [0.0, 0.0, 11.95]], "sites_fractional": [["P", 0.553, 0.3173, 0.5011], ["O", 0.537, 0.6667, 0.9798], ["O", 0.4776, 0.1654, 0.8327], ["P", 0.09, 0.3076, 0.7826], ["O", 0.4157, 0.1153, 0.033], ["O", 0.5446, 0.3316, 0.0887], ["O", 0.9556, 0.9597, 0.5558], ["O", 0.844, 0.4519, 0.6236], ["O", 0.9191, 0.8062, 0.8359], ["O", 0.8595, 0.1339, 0.9391], ["O", 0.1526, 0.7005, 0.8844], ["O", 0.2232, 0.669, 0.4582], ["O", 0.7477, 0.6935, 0.9579], ["O", 0.8404, 0.9313, 0.0079], ["Ta", 0.5393, 0.5771, 0.3858], ["P", 0.8911, 0.0444, 0.0248], ["O", 0.3295, 0.128, 0.4386], ["O", 0.8963, 0.7629, 0.6004], ["P", 0.5763, 0.1456, 0.3237], ["Ta", 0.6662, 0.4385, 0.1458], ["O", 0.0909, 0.3778, 0.8846], ["P", 0.9461, 0.6938, 0.5031], ["Ta", 0.1215, 0.6394, 0.3245], ["O", 0.9806, 0.6033, 0.2686], ["O", 0.2248, 0.5715, 0.2105], ["O", 0.5448, 0.0541, 0.6696], ["O", 0.4275, 0.9036, 0.5292], ["Ta", 0.8147, 0.6354, 0.266], ["O", 0.7834, 0.3011, 0.3789], ["O", 0.0352, 0.8287, 0.0428], ["O", 0.6693, 0.6521, 0.3456], ["O", 0.6964, 0.1159, 0.2973], ["Ta", 0.1798, 0.1003, 0.7211], ["Ta", 0.4149, 0.2657, 0.1181], ["O", 0.2095, 0.9347, 0.0951], ["O", 0.2777, 0.1006, 0.8648], ["O", 0.8509, 0.641, 0.4356], ["O", 0.0493, 0.9586, 0.2125], ["O", 0.5056, 0.1516, 0.2195], ["Ta", 0.0296, 0.0559, 0.4667], ["P", 0.6477, 0.6277, 0.0109], ["O", 0.202, 0.2699, 0.7345], ["P", 0.2256, 0.471, 0.1318], ["Ta", 0.3788, 0.7515, 0.4764], ["Ta", 0.8449, 0.1601, 0.7764], ["O", 0.6705, 0.4956, 0.9925], ["O", 0.0262, 0.6047, 0.555], ["Ta", 0.0951, 0.5686, 0.8937], ["O", 0.8494, 0.7438, 0.1559], ["O", 0.159, 0.2129, 0.3623], ["Ta", 0.4372, 0.0558, 0.5489], ["Ta", 0.1727, 0.6595, 0.6261], ["P", 0.0816, 0.9354, 0.0914], ["Ta", 0.9672, 0.875, 0.7061], ["O", 0.8509, 0.3364, 0.7983], ["O", 0.7434, 0.2966, 0.1549], ["O", 0.3109, 0.0594, 0.647], ["O", 0.028, 0.1913, 0.7932], ["O", 0.1599, 0.7701, 0.2471], ["O", 0.9541, 0.3076, 0.236], ["O", 0.5892, 0.9839, 0.8673], ["O", 0.6739, 0.6202, 0.1412], ["O", 0.3351, 0.8555, 0.3483], ["O", 0.1463, 0.3808, 0.1804], ["O", 0.97, 0.6242, 0.9865], ["O", 0.4757, 0.2385, 0.561], ["O", 0.0988, 0.7854, 0.6714], ["O", 0.8667, 0.0941, 0.1396], ["Ta", 0.8914, 0.7574, 0.9968], ["O", 0.5648, 0.4701, 0.2621], ["O", 0.3417, 0.4168, 0.1225], ["O", 0.0216, 0.7573, 0.4208], ["O", 0.5376, 0.0639, 0.4139], ["O", 0.6674, 0.3248, 0.5577], ["O", 0.0929, 0.9766, 0.7516], ["O", 0.1873, 0.512, 0.0174], ["O", 0.1674, 0.5495, 0.7334], ["O", 0.5692, 0.2673, 0.3775], ["O", 0.8733, 0.0133, 0.748], ["O", 0.8573, 0.1961, 0.6133], ["O", 0.9423, 0.5348, 0.7952], ["O", 0.2696, 0.0761, 0.2453], ["O", 0.3378, 0.2683, 0.2733], ["P", 0.2798, 0.1699, 0.3303], ["Ta", 0.8348, 0.3202, 0.5228], ["O", 0.1061, 0.1334, 0.5806], ["O", 0.134, 0.48, 0.3805], ["O", 0.3496, 0.2807, 0.9577], ["O", 0.0221, 0.3721, 0.6876], ["Ta", 0.0742, 0.3484, 0.3295], ["O", 0.8001, 0.4856, 0.2293], ["Ta", 0.8314, 0.2077, 0.2523], ["P", 0.376, 0.1605, 0.9187], ["O", 0.3199, 0.7229, 0.6236], ["P", 0.909, 0.4315, 0.7339], ["O", 0.0259, 0.034, 0.0173], ["O", 0.5108, 0.4371, 0.4807], ["O", 0.5126, 0.6773, 0.5156], ["O", 0.1441, 0.9691, 0.4046], ["P", 0.5769, 0.0795, 0.7936], ["O", 0.4122, 0.649, 0.3401], ["O", 0.6831, 0.1577, 0.7824], ["O", 0.9276, 0.1238, 0.3701], ["Ta", 0.2152, 0.916, 0.2709], ["O", 0.9799, 0.3399, 0.4604]]}, "structure_after_r2scan": {"lattice_angstrom": [[11.947, 0.349, 0.148], [0.349, 11.773, 0.268], [0.148, 0.268, 11.71]], "sites_fractional": [["P", 0.556, 0.315, 0.5032], ["O", 0.5994, 0.6491, 0.8409], ["O", 0.4779, 0.1562, 0.8302], ["P", 0.0883, 0.2968, 0.7932], ["O", 0.427, 0.1143, 0.0412], ["O", 0.5411, 0.3507, 0.0734], ["O", 0.9388, 0.9567, 0.577], ["O", 0.8338, 0.431, 0.6213], ["O", 0.8991, 0.8071, 0.847], ["O", 0.8456, 0.1363, 0.9567], ["O", 0.0775, 0.705, 0.7863], ["O", 0.2363, 0.6636, 0.4718], ["O", 0.7408, 0.7076, 0.9842], ["O", 0.8388, 0.9324, 0.0382], ["Ta", 0.5511, 0.586, 0.3868], ["P", 0.8881, 0.0469, 0.0453], ["O", 0.324, 0.1326, 0.4398], ["O", 0.9064, 0.7482, 0.6145], ["P", 0.5816, 0.1562, 0.3226], ["Ta", 0.6537, 0.4579, 0.1204], ["O", 0.0788, 0.3779, 0.8898], ["P", 0.9505, 0.6753, 0.5166], ["Ta", 0.1406, 0.6321, 0.344], ["O", 0.9989, 0.5481, 0.2934], ["O", 0.2163, 0.5867, 0.1915], ["O", 0.5523, 0.047, 0.6672], ["O", 0.4408, 0.9046, 0.5329], ["Ta", 0.8379, 0.6233, 0.2858], ["O", 0.7752, 0.3449, 0.3625], ["O", 0.0437, 0.8172, 0.0328], ["O", 0.6834, 0.6556, 0.3395], ["O", 0.7059, 0.1328, 0.3078], ["Ta", 0.1846, 0.0824, 0.744], ["Ta", 0.4176, 0.2742, 0.1103], ["O", 0.2026, 0.932, 0.1056], ["O", 0.2851, 0.0862, 0.8837], ["O", 0.856, 0.615, 0.4634], ["O", 0.0315, 0.9297, 0.2158], ["O", 0.5207, 0.1653, 0.2116], ["Ta", 0.0027, 0.074, 0.5031], ["P", 0.6516, 0.6203, 0.9497], ["O", 0.2039, 0.2592, 0.7498], ["P", 0.2185, 0.4876, 0.1129], ["Ta", 0.3855, 0.7575, 0.4914], ["Ta", 0.846, 0.151, 0.7868], ["O", 0.7173, 0.4993, 0.9661], ["O", 0.0479, 0.593, 0.5624], ["Ta", 0.0736, 0.5557, 0.8721], ["O", 0.8669, 0.7359, 0.1797], ["O", 0.1522, 0.2356, 0.3631], ["Ta", 0.4388, 0.0596, 0.5506], ["Ta", 0.1787, 0.6656, 0.6425], ["P", 0.0774, 0.9193, 0.0936], ["Ta", 0.9855, 0.8577, 0.7173], ["O", 0.8477, 0.326, 0.8098], ["O", 0.7458, 0.3119, 0.1351], ["O", 0.3172, 0.0542, 0.6595], ["O", 0.0336, 0.1806, 0.8182], ["O", 0.1744, 0.7674, 0.27], ["O", 0.9638, 0.3039, 0.2304], ["O", 0.5959, 0.9701, 0.8722], ["O", 0.5781, 0.606, 0.0629], ["O", 0.3081, 0.8723, 0.3809], ["O", 0.1365, 0.4001, 0.1588], ["O", 0.9687, 0.6242, 0.9797], ["O", 0.4713, 0.2423, 0.5634], ["O", 0.1124, 0.8129, 0.6137], ["O", 0.8719, 0.097, 0.1618], ["Ta", 0.8831, 0.7628, 0.0034], ["O", 0.5708, 0.4873, 0.2581], ["O", 0.3355, 0.4278, 0.1036], ["O", 0.009, 0.7348, 0.4109], ["O", 0.5394, 0.0692, 0.4112], ["O", 0.6728, 0.291, 0.5531], ["O", 0.11, 0.951, 0.7752], ["O", 0.184, 0.5357, 0.9923], ["O", 0.1847, 0.5343, 0.7478], ["O", 0.5596, 0.2784, 0.3735], ["O", 0.8974, 0.0063, 0.7724], ["O", 0.8813, 0.1881, 0.6239], ["O", 0.9292, 0.5234, 0.7857], ["O", 0.2522, 0.0808, 0.2515], ["O", 0.3322, 0.2673, 0.2605], ["P", 0.2674, 0.1782, 0.3309], ["Ta", 0.8373, 0.3081, 0.5053], ["O", 0.1074, 0.1219, 0.6034], ["O", 0.1829, 0.4695, 0.3775], ["O", 0.3464, 0.2775, 0.9518], ["O", 0.0203, 0.3584, 0.6911], ["Ta", 0.069, 0.3852, 0.3202], ["O", 0.7863, 0.5181, 0.1934], ["Ta", 0.8287, 0.2352, 0.2459], ["P", 0.3806, 0.153, 0.9239], ["O", 0.3255, 0.7204, 0.6414], ["P", 0.8997, 0.4157, 0.7308], ["O", 0.0206, 0.0287, 0.0233], ["O", 0.5286, 0.4436, 0.49], ["O", 0.5239, 0.6783, 0.5222], ["O", 0.0996, 0.9945, 0.4042], ["P", 0.582, 0.0675, 0.7925], ["O", 0.4226, 0.6691, 0.3444], ["O", 0.6856, 0.1447, 0.7802], ["O", 0.8961, 0.1676, 0.4133], ["Ta", 0.1925, 0.9265, 0.2873], ["O", 0.9751, 0.3681, 0.4541]]}, "run_times": ["r²SCAN and HSE06 on the channel's crystal in our DFT code (4 atoms): 11 s on 16 vCPUs (Intel Xeon).", "melt, quench and vibrations of the glass with PET-MAD, 6 runs (105 atoms): 2,458 to 2,575 s each on 4 vCPUs (AMD EPYC).", "r²SCAN relaxation of the glass in our DFT code, 6 runs (105 atoms): 384 to 1,016 s each on 16 vCPUs (AMD EPYC, Intel Xeon).", "levels of the glass in our DFT code, once with HSE06 and twice with dielectric-dependent PBE0, 6 runs (105 atoms): 274 to 601 s each on 16 vCPUs (AMD EPYC, Intel Xeon).", "melt and quench of the insulator on the channel with PET-MAD, 10 runs (282 atoms): 1,013 to 1,696 s each on 16 vCPUs (AMD EPYC, Intel Xeon).", "r²SCAN relaxation of the stack in our DFT code, 10 runs (372 atoms): 425 to 1,345 s each on 16 vCPUs (AMD EPYC, Intel Xeon)."]}